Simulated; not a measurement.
{"material": "amorphous Ta₆₁Si₃₄Hf₅ oxide", "family": "amorphous high-κ oxides", "design": {"base": "Ta", "second": "Hf", "second_percent": 5, "third": "Si", "third_percent": 34, "fourth": null, "fourth_percent": 0, "nitrogen": 0}, "nominal_atomic_percent": {"Hf": 1.51, "O": 69.74, "Si": 10.29, "Ta": 18.46}, "method": "One cell of this glass, which learned potentials quenched from the melt and DFT then relaxed. One cell's values scatter about the glass's. Springs kept the hot anions from pairing. So fast a quench leaves more disorder than a real glass has, and the composition may really crystallise or unmix. VASP then calculated the cells in r²SCAN+rVV10 at one k-point, without spin. A cell counts as relaxed if no force is over 0.15 eV/Å. A learned potential proposes how the ions follow a strain or a field, and directions in which it slides are pinned. That can leave one cell's modulus a fifth too high. The moduli are Voigt's averages, an upper bound. Neighbours are counted within 1.32 times the cation's usual distance to its three nearest anions, and their means are over the cations. The mean bond length averages each kind of bond's median. The formation energy is from the elements' crystals and molecules, whose runs had their own cutoff and k-meshes, with no correction. The electrons' responses are plain r²SCAN's. The spectrum is of independent electrons on a finer mesh, with the empty bands raised by HSE06's shift. Tauc's line is fitted where α is 30,000 to 200,000 per cm, and no gap is given where it ends well below the cells' lowest transitions. The index is at 633 nm, from ε∞ in a finite field, with that spectrum's dispersion.", "check_against_measurements": {"summary": "Against measurements on dense films and bulk glasses of oxides and oxynitrides, this method's mean error, and its root-mean-square error in a change, were: density 1% low and 5% (45 cases); Young's modulus 18% low and 21% (29 cases); index 1% high and 3% (34 cases); dielectric constant κ 3% low and 37% (76 cases); Tauc gap 13% low and 23% (31 cases, and 1 with no value). Over amorphous materials of all sorts, they were 1% high and 2% for 50 bond lengths, and 1% high and 13% for 53 coordination numbers. No formation energy or thermal conductivity was compared.", "properties": {"density": {"bar": "met", "least_change_taken_as_resolved": "12%"}, "Young's modulus": {"bar": "missed, with an error in a change of 21% (23% among films), against a bar of 11% and 64% for predicting no change", "least_change_taken_as_resolved": "26%"}, "refractive index": {"bar": "missed, with an error in a change of 4.1% among films, against a bar of 3.5% and 19% for predicting no change", "least_change_taken_as_resolved": "7%"}, "dielectric constant κ": {"bar": "missed, with an error in a change of 37% (45% among films), against a bar of 15% and 90% for predicting no change", "least_change_taken_as_resolved": "57%"}, "Tauc gap": {"bar": "missed, with an error in a change of 23%, against a bar of 9% and 39% for predicting no change", "least_change_taken_as_resolved": "26%"}, "mean bond length": {"bar": "missed, with an error in a change of 2.7% among films, against a bar of 2% and 22% for predicting no change", "least_change_taken_as_resolved": "4%"}, "mean coordination number": {"bar": "missed, with an error in a change of 13% (15% among films), against a bar of 10% and 69% for predicting no change", "least_change_taken_as_resolved": "17%"}}}, "atoms_in_the_cell": {"Hf": 1, "O": 67, "Si": 10, "Ta": 18}, "density_g_per_cm3": 5.977, "youngs_modulus_gpa": 83.479, "mean_coordination": 4.966, "mean_bond_length_angstrom": 1.866, "formation_energy_ev_per_atom": -3.007, "static_dielectric_constant": 13.362, "refractive_index": 1.918, "tauc_gap_ev": 4.83, "bulk_modulus_gpa": 55.892, "shear_modulus_gpa": 33.363, "electronic_dielectric_constant": 3.555, "hse06_gap_between_levels_at_gamma_ev": 4.827, "failures": [], "structure_from_the_learned_potential": {"cubic_cell_side_angstrom": 11.062, "positions_angstrom": {"Hf": [[8.122, 7.184, 10.403]], "O": [[5.578, 4.06, 3.719], [9.432, 4.944, 2.411], [6.017, 8.688, 2.422], [5.842, 0.182, 3.206], [7.466, 6.955, 5.785], [0.714, 0.461, 10.171], [4.036, 8.595, 0.815], [3.702, 6.337, 2.301], [10.776, 3.927, 6.641], [9.345, 0.381, 4.481], [8.519, 10.755, 1.941], [5.183, 3.454, 8.991], [9.365, 0.095, 8.704], [3.458, 9.777, 3.39], [9.104, 3.008, 8.602], [4.745, 3.199, 6.371], [3.534, 0.58, 1.372], [4.729, 5.536, 0.088], [1.506, 5.953, 6.336], [7.311, 10.134, 7.338], [7.33, 4.359, 0.76], [8.518, 9.22, 10.719], [7.061, 5.585, 9.48], [5.066, 9.398, 8.393], [2.555, 9.628, 9.099], [9.115, 5.597, 7.792], [3.163, 7.958, 7.186], [2.701, 1.489, 3.975], [5.431, 7.634, 4.437], [2.214, 5.262, 0.006], [7.786, 2.262, 2.581], [10.637, 9.166, 1.172], [3.837, 5.624, 5.137], [2.475, 2.608, 8.807], [4.178, 0.962, 9.66], [0.748, 10.71, 7.099], [8.02, 7.782, 8.439], [9.754, 9.41, 6.272], [8.469, 8.142, 2.095], [0.234, 6.812, 2.329], [7.401, 9.528, 4.333], [6.829, 6.07, 2.975], [0.928, 10.244, 3.957], [9.97, 6.842, 0.021], [0.54, 1.483, 5.383], [7.983, 4.073, 4.531], [5.523, 0.878, 7.572], [6.995, 1.568, 5.109], [2.009, 3.589, 5.44], [9.828, 1.694, 0.182], [1.531, 7.726, 0.329], [0.034, 4.541, 9.15], [3.731, 7.365, 9.614], [9.376, 6.954, 4.15], [5.086, 10.043, 5.836], [7.09, 4.214, 6.889], [6.392, 7.692, 0.084], [7.024, 1.445, 10.242], [5.921, 10.37, 0.388], [0.814, 0.767, 1.737], [2.838, 5.069, 8.422], [0.161, 5.029, 4.268], [5.275, 6.197, 7.385], [2.945, 1.343, 6.605], [1.138, 2.85, 0.098], [10.653, 8.862, 8.865], [5.226, 2.799, 0.568]], "Si": [[10.354, 5.968, 3.314], [0.029, 7.597, 0.92], [2.083, 1.994, 5.438], [5.629, 8.856, 0.861], [3.694, 8.59, 8.591], [9.013, 9.4, 1.199], [0.812, 4.665, 5.683], [9.98, 4.295, 7.991], [0.399, 1.47, 0.348], [5.725, 10.387, 7.281]], "Ta": [[3.377, 6.09, 6.971], [1.73, 4.067, 9.743], [3.252, 6.888, 0.362], [5.228, 9.615, 4.002], [10.879, 10.808, 5.304], [6.392, 3.283, 5.379], [5.02, 0.987, 0.168], [2.328, 0.157, 2.765], [5.894, 4.337, 10.528], [7.719, 0.588, 3.453], [4.169, 2.179, 7.934], [7.21, 6.029, 7.373], [4.875, 5.945, 3.646], [7.742, 4.214, 2.655], [0.833, 10.223, 8.848], [8.741, 1.547, 9.721], [7.639, 7.701, 3.833], [8.931, 9.381, 7.915]]}}, "structure_relaxed_by_dft": {"cubic_cell_side_angstrom": 10.998, "positions_angstrom": {"Hf": [[7.927, 6.874, 10.519]], "O": [[5.264, 4.052, 3.809], [9.557, 4.747, 2.316], [5.875, 8.571, 2.363], [5.85, 0.161, 3.079], [7.51, 6.916, 5.64], [0.856, 0.452, 10.346], [3.88, 8.657, 0.733], [3.652, 6.359, 2.192], [10.564, 3.931, 6.452], [9.287, 0.309, 4.462], [8.439, 10.624, 1.787], [5.156, 3.413, 8.98], [9.552, 0.037, 8.941], [3.457, 9.729, 3.479], [8.983, 2.912, 8.43], [4.697, 3.148, 6.398], [3.541, 0.651, 1.516], [4.52, 5.389, 10.976], [1.396, 5.941, 6.437], [7.421, 10.213, 7.593], [7.406, 4.89, 0.645], [8.437, 9.064, 10.442], [6.912, 5.491, 9.309], [5.127, 9.279, 8.334], [2.642, 9.687, 9.053], [9.037, 5.548, 7.79], [3.123, 8.011, 7.08], [2.645, 1.508, 4.044], [5.429, 7.579, 4.428], [1.986, 5.398, 10.966], [7.858, 2.231, 2.416], [10.496, 9.061, 1.077], [3.613, 5.757, 5.077], [2.415, 2.513, 8.828], [4.224, 1.069, 9.8], [0.761, 10.695, 7.202], [7.89, 7.627, 8.452], [9.693, 9.368, 6.503], [8.245, 7.928, 1.75], [0.316, 6.732, 2.128], [7.446, 9.432, 4.125], [6.695, 5.954, 2.914], [0.943, 10.155, 4.102], [9.915, 6.73, 10.868], [0.459, 1.461, 5.473], [7.793, 4.115, 4.314], [5.467, 0.847, 7.615], [6.949, 1.584, 4.94], [1.971, 3.569, 5.544], [9.87, 1.875, 0.2], [1.504, 7.837, 0.13], [0.017, 4.33, 9.018], [3.688, 7.294, 9.44], [9.337, 6.88, 3.869], [5.347, 10.0, 5.815], [7.077, 4.21, 6.731], [6.16, 7.638, 10.952], [7.062, 1.443, 10.286], [5.897, 10.31, 0.372], [0.76, 0.854, 1.906], [2.85, 4.974, 8.379], [0.319, 5.091, 4.183], [5.238, 6.172, 7.205], [2.914, 1.285, 6.628], [1.289, 2.899, 0.237], [10.736, 8.725, 8.919], [5.496, 2.854, 0.775]], "Si": [[10.41, 5.897, 3.15], [0.032, 7.532, 0.729], [2.002, 1.967, 5.508], [5.488, 8.808, 0.804], [3.689, 8.597, 8.496], [8.881, 9.262, 1.021], [0.782, 4.677, 5.664], [9.859, 4.204, 7.873], [0.478, 1.549, 0.472], [5.846, 10.324, 7.325]], "Ta": [[3.301, 6.125, 6.957], [1.711, 4.049, 9.7], [3.186, 6.892, 0.275], [5.245, 9.554, 3.982], [10.778, 10.681, 5.44], [6.257, 3.27, 5.3], [5.072, 1.027, 0.366], [2.274, 0.156, 2.864], [5.845, 4.309, 10.463], [7.74, 0.536, 3.365], [4.108, 2.12, 7.959], [7.176, 6.03, 7.267], [4.744, 5.929, 3.609], [7.815, 4.149, 2.468], [0.86, 10.197, 8.95], [8.768, 1.557, 9.715], [7.56, 7.566, 3.708], [8.913, 9.214, 8.237]]}}, "run_times": ["melt and quench on the learned potential PET-MAD-S 1.6 (with VASP's single points, to correct its pressure), 6 runs (96 to 99 atoms): 6,084 to 6,690 s each on 4 vCPUs (AMD EPYC).", "r²SCAN+rVV10 relaxation in VASP, 6 runs (96 to 99 atoms): 508 to 1,295 s each on 16 vCPUs (AMD EPYC, Intel Xeon).", "r²SCAN response to a field in VASP, 4 runs (96 to 99 atoms): 1,828 to 2,428 s each on 16 vCPUs (AMD EPYC, Intel Xeon).", "r²SCAN+rVV10 force constants in VASP, 4 runs (96 to 99 atoms): 330 to 727 s each on 16 vCPUs (AMD EPYC).", "r²SCAN+rVV10 elastic constants in VASP, 5 runs (96 to 99 atoms): 598 to 1,299 s each on 16 vCPUs (AMD EPYC, Intel Xeon).", "HSE06 levels in VASP, 4 runs (96 to 99 atoms): 120 to 323 s each on 16 vCPUs (AMD EPYC, Intel Xeon).", "r²SCAN optical spectrum in VASP, 4 runs (96 to 99 atoms): 344 to 905 s each on 16 vCPUs (AMD EPYC, Intel Xeon).", "r²SCAN+rVV10 elastic constants in VASP, with no result: 1,116 s on 16 vCPUs (Intel Xeon)."]}